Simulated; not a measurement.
{"title": "C in place of Sb, by its depth in GaSb(110)", "sort": "surface segregation", "process": "epitaxy on GaSb from the vapour, or its doping, pretreatment or contamination", "equation": "C (deep) + Sb (shallow) → C (shallow) + Sb (deep)", "surface": "GaSb(110): unreconstructed, and the face of cleavage rather than the usual one of growth. It is clean.", "series": [{"series": "surface segregation, as the crystal changes (dopant: C; its sublattice: anion sites; face: (110); cover: none)", "what_changes": "the crystal", "here": "GaSb"}, {"series": "surface segregation, as the dopant changes (its sublattice: anion sites; crystal: GaSb; face: (110); cover: none)", "what_changes": "the dopant", "here": "C"}], "method": {"slab": "The slab has 9 atomic layers, and was built at the bulk's r²SCAN+rVV10 lattice constants. Its lowest layer is held, as is the underside's ending of H. The top's reconstruction and cover were chosen, and weren't tested against others. The dopant was relaxed from the lattice's sites. No other form, such as an interstitial, was searched for. For this record DFT relaxed all but the 24 held atoms of the slab's 120 (Ga₅₄Sb₅₃CH₁₂), in a periodic cell of 12.95 by 12.21 Å at 90° (1.58 nm²) that is 32.5 Å high.", "dft": "Plane-wave PAW DFT in our DFT code, with a cutoff of 510 eV (around which the plane waves fade out), a 2×2 mesh of k-points shifted from Γ by 0.5 and 0.5 of a step, Gaussian smearing of 0.02 eV and a dipole correction. Structures were converged on r²SCAN+rVV10's own forces, to 0.03 eV/Å unless a doubt says otherwise, by our optimiser, in which a learned potential only chooses the next point. Each energy is then a single point with a search for lower electronic states, magnetic ones included. The values in HSE06-D3(BJ), rev-vdW-DF2 and RPBE are such single points on r²SCAN+rVV10's structures, and not those methods' own minima or saddles. RPBE has no dispersion term, so can put a state that dispersion binds, as it does a large adsorbed molecule, far too high.", "search": "Each slab was relaxed by DFT from the built lattice, with no search for rebuilt forms, so a lower form may exist.", "warnings": "The optimiser's points go through the program's interface for dynamics, which can warn of a trajectory's energy whenever the search jumps to an unrelated structure. A real change of electronic state at a given structure shows against its single point, and is then listed as a doubt."}, "known_errors": ["This sort of step missed our check against measurements. Against 6 measured segregation enthalpies on Si(001) and Ge(001), r²SCAN+rVV10 was off by 0.29 eV on average (53% of their mean size), and too low in 4. On the same structures the error was 0.30 eV (53%) in HSE06-D3(BJ), 0.26 eV (47%) in rev-vdW-DF2, 0.28 eV (51%) in RPBE. Of 9 differences over 0.3 eV between those cases, r²SCAN+rVV10 had the right sign in 8, and was off by 0.39 eV (72%) on average. The references are all one laboratory's, from growth that may not have reached equilibrium, and no compound was checked.", "On our structures, mostly of non-metals, VASP's single points repeated 133 of r²SCAN+rVV10's barriers to 0.008 eV on average (1% of their mean size), and 159 reaction energies to 0.012 eV (1%). A finer k-mesh moved such values by under 0.01 eV on average (under 1%), and by 0.17 eV at most.", "Segregation energies can depend more on the k-mesh than that average, where the dopant gives a carrier. A dopant can also give its carrier to the surface's own states, and its energy then needn't have levelled off by the deep reference's layer.", "Energies are electronic ones, extrapolated to no smearing, with no zero-point, thermal or entropy terms and no spin–orbit coupling. They hold for this slab and coverage, and the slab's size wasn't varied for this case."], "values": [{"quantity": "segregation energy to the top atomic layer", "definition": "The neutral slab's energy with the C atom there, less that with it in the sixth atomic layer, so it's negative where the shallower site is favoured. There is one C atom to 158 Å² of the face, so neither state is the dilute bulk's.", "eV": {"r²SCAN+rVV10": 0.09, "HSE06-D3(BJ)": -0.17, "rev-vdW-DF2": 0.44, "RPBE": 0.34}, "agreement": "The slab's 3 methods with dispersion disagree on the sign, and span 0.61 eV. RPBE, without dispersion, has the same sign as r²SCAN+rVV10."}, {"quantity": "segregation energy to the second atomic layer", "definition": "As for the value before, at this site.", "eV": {"r²SCAN+rVV10": -0.33, "HSE06-D3(BJ)": -0.39, "rev-vdW-DF2": -0.21, "RPBE": -0.22}, "agreement": "The slab's 3 methods with dispersion agree on the sign, and span 0.18 eV, or 55% of r²SCAN+rVV10's value. RPBE, without dispersion, has the same sign as r²SCAN+rVV10."}, {"quantity": "segregation energy to the third atomic layer", "definition": "As for the value before, at this site.", "eV": {"r²SCAN+rVV10": 0.06, "HSE06-D3(BJ)": 0.03, "rev-vdW-DF2": 0.1, "RPBE": 0.13}, "agreement": "The slab's 3 methods with dispersion agree on the sign, and span 0.07 eV. RPBE, without dispersion, has the same sign as r²SCAN+rVV10."}, {"quantity": "segregation energy to the fourth atomic layer", "definition": "As for the value before, at this site.", "eV": {"r²SCAN+rVV10": -0.06, "HSE06-D3(BJ)": -0.08, "rev-vdW-DF2": -0.05, "RPBE": -0.05}, "agreement": "The slab's 3 methods with dispersion agree on the sign, and span 0.03 eV. RPBE, without dispersion, has the same sign as r²SCAN+rVV10."}], "notes": ["HSE06-D3(BJ)'s values are less sure, since the program warned of the state “C in the second atomic layer”, the state “C in the third atomic layer”, the state “C in the fourth atomic layer” and the state “C in the sixth atomic layer” (gap may close).", "In HSE06-D3(BJ) the atoms' moments differ much from r²SCAN+rVV10's in the state “C in the third atomic layer”, the state “C in the fourth atomic layer” and the state “C in the sixth atomic layer”."], "states": {"about": "All of these are r²SCAN+rVV10's, unless a key names another method. An atom's number is its place in the cell, and a bonded neighbour is any atom within about 1.3 times the sum of the covalent radii, which at a saddle can be a mere contact. Atoms' moments are Hirshfeld's. A slab's gap and edges are those of the whole thin slab at its k-points, surface states and underside included, so they aren't the material's own. Those points omit Γ, so they can overstate even the slab's gap, and serve only to compare states. The dipole is the whole cell's, and is positive where its positive end is on top.", "each": [{"state": "C in the top atomic layer", "formula": "Ga₅₄Sb₅₃CH₁₂", "forms_relaxed_by_dft": 1, "bonded_neighbours_Å": {"C4": "Ga8 1.97, Ga7 1.97, Ga16 1.99"}, "bader_charges_e": {"C4": -1.24}, "moments_muB": {"cell": 1.0, "C4": 0.57}, "gap_eV": {"r²SCAN+rVV10": 0.6, "HSE06-D3(BJ)": 0.92}, "band_edges_from_the_vacuum_eV": {"r²SCAN+rVV10": {"highest_filled": -4.8, "lowest_empty": -4.19}, "HSE06-D3(BJ)": {"highest_filled": -4.91, "lowest_empty": -3.99}}, "dipole_e_Å": 0.07, "positions_Å": "C4 2.16 4.64 23.91; Ga7 0.34 5.38 24.04; Ga8 3.98 5.38 24.04; Ga16 2.16 3.15 22.60"}, {"state": "C in the second atomic layer", "formula": "Ga₅₄Sb₅₃CH₁₂", "forms_relaxed_by_dft": 1, "bonded_neighbours_Å": {"C20": "Ga8 1.99, Ga32 2.05, Ga22 2.05, Ga23 2.06"}, "bader_charges_e": {"C20": -1.42}, "moments_muB": {"cell": 0.39}, "gap_eV": {"r²SCAN+rVV10": 0.01, "HSE06-D3(BJ)": 0.07}, "dipole_e_Å": -0.24, "positions_Å": "Ga8 4.33 6.13 23.61; C20 4.32 7.58 22.25; Ga22 2.65 8.75 22.41; Ga23 6.01 8.75 22.41; Ga32 4.32 6.37 20.59"}, {"state": "C in the third atomic layer", "formula": "Ga₅₄Sb₅₃CH₁₂", "forms_relaxed_by_dft": 1, "bonded_neighbours_Å": {"C28": "Ga40 2.05, Ga16 2.05, Ga31 2.07, Ga32 2.07"}, "bader_charges_e": {"C28": -1.38}, "gap_eV": {"r²SCAN+rVV10": 0.0, "HSE06-D3(BJ)": 0.06}, "dipole_e_Å": -0.13, "positions_Å": "Ga16 2.17 3.39 21.93; C28 2.17 4.53 20.23; Ga31 0.48 5.72 20.24; Ga32 3.86 5.72 20.24; Ga40 2.17 3.31 18.58"}, {"state": "C in the fourth atomic layer", "formula": "Ga₅₄Sb₅₃CH₁₂", "forms_relaxed_by_dft": 1, "bonded_neighbours_Å": {"C44": "Ga56 2.05, Ga32 2.05, Ga46 2.06, Ga47 2.07"}, "bader_charges_e": {"C44": -1.39}, "gap_eV": {"r²SCAN+rVV10": 0.0, "HSE06-D3(BJ)": 0.06}, "dipole_e_Å": -0.05, "positions_Å": "Ga32 4.33 6.36 19.73; C44 4.32 7.56 18.07; Ga46 2.64 8.75 18.11; Ga47 6.02 8.75 18.11; Ga56 4.32 6.36 16.41"}, {"state": "C in the sixth atomic layer", "formula": "Ga₅₄Sb₅₃CH₁₂", "forms_relaxed_by_dft": 1, "bonded_neighbours_Å": {"C68": "Ga56 2.05, Ga80 2.06, Ga70 2.07, Ga71 2.07"}, "bader_charges_e": {"C68": -1.38}, "gap_eV": {"r²SCAN+rVV10": 0.0, "HSE06-D3(BJ)": 0.05}, "dipole_e_Å": 0.13, "positions_Å": "Ga56 4.33 6.36 15.44; C68 4.32 7.54 13.76; Ga70 2.63 8.73 13.77; Ga71 6.01 8.73 13.76; Ga80 4.32 6.34 12.09"}]}, "run_times": ["r²SCAN+rVV10 relaxation in our DFT code, with the learned potential PET-MAD choosing the steps, 5 runs (120 atoms): 603 to 1,011 s each on 32 vCPUs (AMD EPYC, Intel Xeon).", "r²SCAN+rVV10 single point in our DFT code, with a search for lower electronic states, 5 runs (120 atoms): 344 to 526 s each on 32 vCPUs (AMD EPYC 9755, Intel Xeon).", "rev-vdW-DF2 single point in our DFT code, with a search for lower electronic states, 5 runs (120 atoms): 158 to 322 s each on 32 vCPUs (AMD EPYC, AMD EPYC 9755, Intel Xeon).", "RPBE single point in our DFT code, with a search for lower electronic states, 5 runs (120 atoms): 220 to 262 s each on 32 vCPUs (AMD EPYC 9755, Intel Xeon).", "HSE06-D3(BJ) single point in our DFT code, with a search for lower electronic states, 5 runs (120 atoms): 670 to 1,316 s each on 60 vCPUs (AMD EPYC, Intel Xeon)."]}